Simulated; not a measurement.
{"material": "amorphous Ti₄₆P₂₄Ta₁₅Zr₁₅", "nominal_atomic_percent": {"P": 24.0, "Ta": 15.0, "Ti": 46.0, "Zr": 15.0}, "how_its_cells_were_made": "The learned potential PET-MAD-S 1.6 cooled 6 melts of about 100 atoms (starting temperature 2500 to 2900 K) at 27 to 32 K/ps, with its pressure corrected to DFT's, to 45% of their starting temperature, and then to 300 K in a few ps. VASP, in r²SCAN at one k-point, without spin, then relaxed each glass's atoms and volume at 0 K. So fast a quench leaves more disorder than a real glass has, and the composition may really crystallise or unmix.", "cell": "Number 6 of 6. One cell's values scatter about the glass's.", "atoms_in_the_cell": {"P": 25, "Ta": 15, "Ti": 47, "Zr": 15}, "structure": {"method": "A learned potential's quench, relaxed in r²SCAN by VASP.", "cubic_cell_side_angstrom": 11.992, "positions_angstrom": {"P": [[6.43, 0.27, 0.31], [10.42, 9.95, 4.86], [7.57, 1.79, 4.97], [1.94, 9.03, 5.81], [2.67, 7.41, 9.33], [9.05, 11.37, 1.86], [5.71, 10.03, 3.53], [2.25, 5.8, 2.16], [11.9, 10.98, 7.58], [1.96, 2.7, 7.73], [3.9, 1.08, 3.03], [9.14, 0.02, 9.08], [5.91, 8.86, 8.93], [3.33, 3.26, 11.15], [11.34, 2.71, 11.88], [10.12, 3.57, 7.67], [8.98, 6.42, 1.82], [0.44, 1.85, 4.77], [9.48, 6.54, 9.53], [11.88, 8.22, 1.59], [11.66, 6.14, 5.12], [3.64, 9.49, 11.87], [6.17, 4.83, 7.87], [6.85, 4.97, 4.03], [7.42, 3.73, 11.49]], "Ta": [[6.57, 6.43, 5.94], [8.67, 1.56, 7.21], [1.93, 6.76, 6.89], [4.04, 5.3, 0.53], [11.28, 10.32, 2.69], [2.15, 0.12, 8.35], [4.9, 7.45, 10.84], [4.1, 0.78, 10.78], [1.33, 0.35, 2.98], [7.91, 8.65, 10.66], [6.85, 9.82, 1.15], [0.16, 6.88, 9.22], [5.11, 0.07, 8.1], [1.2, 2.15, 10.15], [11.2, 4.5, 9.86]], "Ti": [[2.75, 3.31, 2.56], [9.22, 5.61, 4.2], [7.52, 6.38, 11.69], [11.68, 1.54, 7.24], [9.99, 2.09, 9.9], [1.85, 9.93, 1.61], [8.21, 10.15, 3.84], [10.23, 7.86, 3.64], [6.15, 2.43, 7.14], [8.0, 4.09, 6.19], [11.55, 8.44, 6.38], [10.01, 6.09, 7.1], [6.57, 11.68, 5.65], [0.7, 11.18, 5.34], [11.6, 2.81, 2.46], [9.63, 11.12, 6.72], [5.44, 4.64, 10.21], [0.43, 4.53, 7.35], [1.17, 4.38, 0.25], [8.7, 8.44, 6.02], [9.72, 4.37, 0.63], [4.08, 2.49, 8.81], [3.67, 10.36, 6.71], [2.42, 1.56, 0.83], [5.76, 10.51, 10.76], [7.46, 10.6, 8.25], [4.37, 11.31, 1.38], [4.4, 5.57, 3.58], [8.76, 11.15, 11.26], [3.61, 9.77, 9.37], [4.63, 6.96, 7.94], [1.19, 9.3, 8.68], [3.31, 10.52, 4.03], [6.76, 0.47, 2.9], [6.83, 4.83, 1.67], [2.46, 4.96, 9.53], [11.62, 5.63, 2.49], [4.09, 7.68, 5.17], [8.61, 3.21, 3.22], [8.27, 4.25, 9.19], [7.33, 6.97, 8.51], [10.75, 3.68, 5.25], [9.35, 8.95, 1.13], [1.88, 11.24, 11.15], [11.6, 9.51, 11.38], [11.53, 11.75, 9.8], [6.1, 9.03, 6.27]], "Zr": [[1.84, 7.43, 11.87], [5.33, 2.92, 4.26], [10.63, 6.81, 11.78], [1.63, 4.46, 4.64], [10.11, 9.09, 8.8], [3.85, 4.49, 6.64], [8.64, 1.79, 0.85], [5.29, 2.53, 1.01], [4.21, 8.03, 2.01], [6.98, 7.58, 3.25], [3.16, 1.26, 5.77], [1.4, 7.76, 3.7], [6.95, 1.47, 10.0], [11.43, 0.22, 0.64], [9.96, 0.72, 4.15]]}}, "density": {"method": "The volume that VASP's r²SCAN gave after the learned potential's quench.", "known_error": "Against 31 measured amorphous metals it was 3% high on average, and its root-mean-square error in a change was 9%.", "g_per_cm3": 6.84}, "resistivity": {"method": "Calculated by the Kubo–Greenwood formula, in r²SCAN without spin, by our plane-wave PAW DFT code, at 500 eV on a shifted 3×3×3 mesh. The formula's delta function is broadened to a half-width of 0.1 eV at 1/e of its height. The conductivity is averaged over the axes. The structure is VASP's relaxed one, with no thermal motion, so the temperature enters only by the Fermi function. Spin–orbit coupling, localisation beyond the cell, and a real sample's impurities, voids and surfaces are left out.", "known_error": "It narrowly missed our bar on 93 measured amorphous metals with under 40% of Mn, Fe and Co. It was about 10% low on average, and the root-mean-square error of the logarithm was 26% (32% among films), against 53% for one constant. By a split made afterwards, the 71 that are based on transition metals give 21% against 28%, with 83% of clearly different pairs in the right order, where our bar is 85%. All ten that measure over 300 µΩ cm came out at 0.4 to 0.7 of that. Only one of the 93 held nitrogen, and none was a boride or phosphide of an early transition metal.", "at_300_k_microohm_cm": 191.0, "at_other_broadenings_microohm_cm": {"0.05 eV": 192.0, "0.2 eV": 188.0, "0.4 eV": 183.0}, "notes_on_the_results": {"cautions": ["Among the checked alloys that were calculated at 100 to 200 µΩ cm, one constant did as well as this method (22%), so a small difference from another such alloy may not be real."]}}, "density_of_states": {"method": "Our sums over the same levels, in r²SCAN without spin, by our plane-wave PAW DFT code, each broadened by exp(−x²/s²) with s = 0.15 eV, and counting both spins.", "known_error": "It wasn't checked against measurements. A measured Sommerfeld coefficient is larger than the bare one, by the electrons' coupling to vibrations and spins.", "at_the_fermi_level_per_ev_and_atom": 0.8}, "run_times": ["r²SCAN ground state and Kubo–Greenwood sums in our DFT code (102 atoms): 251 s on 16 vCPUs (AMD EPYC)."]}